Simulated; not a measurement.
{"formula": "Zr4CN3", "space_group": "Pm-3m", "property": "surface energy and work function", "of": {"face": "(1 1 0)", "termination": "half a plane of Zr2N2, with Zr2CN at 1.63 Å beneath it as cut"}, "method": {"name": "r²SCAN on a slab", "program": "dft", "known_error": "In our r²SCAN tests, work functions were 0.2 eV too low on average and up to 0.7 (37 faces of 16 crystals), and five elements' mean surface energies within 21% of measurement; compounds' are untested."}, "notes": ["The surface stress is rough: in our test on one face of a metal, it went from 0.8 to 1.9 N/m with the mesh and the thickness.", "The cut leaves half of one plane on each side, and a face that ends in a whole plane can have very different values.", "The cut breaks 46.4 Zr–Zr (3.26 Å), 19.9 Zr–N (2.31 Å) and 6.6 Zr–C (2.31 Å) bonds per nm², for the two new faces together.", "The slab is bare and stoichiometric. A learned potential (PET-OMat) chose its cut and starting positions, from which r²SCAN relaxed it. A reconstruction may have been missed, and no other thickness was tried."], "structure": {"cell": {"a": 4.617}, "sites": [["Zr", "1a", 0, 0, 0], ["Zr", "3c", 0, 0.5, 0.5], ["C", "1b", 0.5, 0.5, 0.5], ["N", "3d", 0.5, 0, 0]], "relaxed_in": "r²SCAN", "starting_structure": "a calculated one from the Alexandria database", "slab": {"atoms": 32, "thickness_A": 13.1, "surface_cell": {"a": 4.62, "b": 6.53, "gamma": 90.0}}}, "values": {"surface_energy_J_per_m2": 2.32, "work_function_eV": 2.26, "tensile_surface_stress_averaged_over_directions_N_per_m": 1.8, "outer_atoms_move_out_from_slab_middle_A": {"Zr": -0.21, "N": -0.14}}, "ground_state": {"method": "r²SCAN", "program": "dft", "energy_above_hull_meV_per_atom": 5, "magnetic_order": "none"}, "run_times": {"this_property": ["The learned potential PET-OMat, first guess at the structure, which DFT may not use (8 atoms): 12 s on 4 vCPUs (AMD EPYC).", "The learned potential PET-OMat, screening and relaxations of candidate slabs, 3 runs (at most 112 atoms): from 35 s to 49 s (both of those: 1 face) on 16 vCPUs, summing to 2.1 min.", "r²SCAN relaxation in a fixed cell, 4 runs (cell with vacuum, 6 steps): from 18 s (24 atoms, 64 k-points) to 1.9 min (40 atoms, 32 k-points) on 16 vCPUs (Intel Xeon), summing to 4.3 min.", "r²SCAN single point, 4 runs (cell with vacuum): from 23 s (24 atoms, 144 k-points) to 67 s (40 atoms, 72 k-points) on 16 vCPUs (Intel Xeon), summing to 3.7 min.", "r²SCAN single point, 3 runs (8 atoms): from 22 s (2,160 k-points) to 51 s (2,304 k-points) on 4 vCPUs (Intel Xeon), summing to 2.0 min.", "Together these used 2.8 vCPU-hours.", "These runs were for 4 cuts of its faces together."]}}